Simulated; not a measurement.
{"formula": "Ba3ZnPtO6", "space_group": "R-3c", "property": "Seebeck coefficient against doping and temperature", "of": {"carriers": "electrons"}, "method": {"name": "Boltzmann equation at a constant relaxation time, on HSE06's bands with spin–orbit coupling, as our own script fitted them to its levels and r²SCAN's", "program": "The DFT code and BoltzTraP2 26.3.1", "known_error": "In our only tests with gaps over 1 eV in r²SCAN, on three oxides and TiCoSb, whose gaps reach 2.2 eV, it fell short of all 14 measured coefficients, typically by a third."}, "notes": ["BoltzTraP2 interpolated the bands from 99 k-points that symmetry leaves distinct, and misses further points near the edges by about 1 meV.", "Each mass is that of one parabolic band with as many electrons and the same conductivity or Seebeck coefficient.", "The values without an axis are for grains of all orientations side by side.", "While one sign of carrier conducts, the coefficient depends on how the relaxation time changes with energy, and not on its length. The second set of values has scattering in proportion to the density of states, which in doped crystals missed measurements by more, nearly always falling short, and sometimes had the wrong sign.", "Doping only moves the Fermi level in the static crystal's bands, which is crude at 10²¹ per cm³. Phonon drag and polarons are left out, and whether the crystal can be so doped or so heated isn't calculated.", "The remaining notes are on the crystal's structure and ground state.", "In our tests on compounds of Rh, Ir, Pd, Pt or Au with oxygen or a halogen, the gap in r²SCAN was typically 30 to 50% narrower than HSE06's, which may itself be too wide.", "With spin–orbit coupling a gap in r²SCAN is usually too narrow, so it needn't be nearer the real one than the gap without."], "caution": "Some of these results are doubtful; see the notes after them.", "values": {"net_doping_per_cm3": [1e+18, 1e+19, 1e+20, 1e+21], "seebeck_coefficient_microvolt_per_K": {"300 K": [-748, -550, -354, -171], "600 K": [-830, -632, -434, -239], "900 K": [-863, -665, -467, -269]}, "seebeck_coefficient_with_scattering_by_density_of_states_microvolt_per_K": {"300 K": [-645, -448, -256, -99], "600 K": [-798, -601, -405, -227], "900 K": [-948, -751, -554, -372]}, "seebeck_coefficient_by_axis_microvolt_per_K": {"a": {"300 K": [-749, -551, -355, -169], "600 K": [-826, -628, -430, -234], "900 K": [-858, -659, -461, -262]}, "c": {"300 K": [-746, -548, -352, -175], "600 K": [-838, -639, -442, -247], "900 K": [-873, -675, -477, -279]}}, "conductivity_over_relaxation_time_1e18_per_ohm_m_s": {"300 K": [0.0044, 0.044, 0.44, 3.8], "600 K": [0.0029, 0.029, 0.28, 2.7], "900 K": [0.0022, 0.022, 0.22, 2.1]}, "conductivity_over_relaxation_time_by_axis_1e18_per_ohm_m_s": {"a": {"300 K": [0.0043, 0.043, 0.43, 3.7], "600 K": [0.0028, 0.028, 0.27, 2.6], "900 K": [0.0021, 0.021, 0.21, 2.0]}, "c": {"300 K": [0.0047, 0.046, 0.45, 3.9], "600 K": [0.0031, 0.031, 0.31, 2.9], "900 K": [0.0025, 0.025, 0.25, 2.4]}}, "fermi_level_above_the_conduction_band_bottom_eV": {"300 K": [-0.16, -0.1, -0.04, 0.03], "600 K": [-0.39, -0.27, -0.15, -0.02], "900 K": [-0.63, -0.45, -0.27, -0.09]}, "conductivity_mass_in_electron_masses": {"300 K": [6.3, 6.4, 6.5, 7.4], "600 K": [9.8, 9.8, 9.9, 11], "900 K": [13, 13, 13, 13]}, "seebeck_mass_in_electron_masses": {"300 K": [7.2, 7.2, 7.2, 7.5], "600 K": [6.8, 6.8, 6.8, 6.7], "900 K": [5.8, 5.8, 5.8, 5.7]}, "highest_power_factor_over_relaxation_time_1e10_W_per_m_K2_s": {"300 K": 11, "600 K": 15, "900 K": 15}, "doping_at_that_power_factor_per_cm3": {"300 K": 1e+21, "600 K": 1e+21, "900 K": 1e+21}, "seebeck_coefficient_at_that_power_factor_microvolt_per_K": {"300 K": -171, "600 K": -239, "900 K": -269}, "gap_of_these_bands_eV": 4.2}, "structure": {"cell": {"a": 10.118, "c": 11.49}, "sites": [["Ba", "18e", 0.3621, 0, 0.25], ["Zn", "6a", 0, 0, 0.25], ["Pt", "6b", 0, 0, 0], ["O", "36f", 0.0161, 0.1619, 0.3856]], "relaxed_in": "r²SCAN", "starting_structure": "a guess, made by putting other elements into another crystal's structure, and relaxing or resizing it with learned potentials"}, "ground_state": {"method": "r²SCAN", "program": "dft", "energy_above_hull_meV_per_atom": 0, "magnetic_order": "none"}, "notes_on_the_results": {"notes": ["The electrons are so heavy that they may hop rather than move in bands, which the calculation assumes.", "The bands are r²SCAN's, corrected by a fit to HSE06's own levels at 48 k-points. Near the edges the fit misses a point that is left out of it by about 8 meV, on average.", "The bands have a gap of 4.20 eV, against a gap of 2.90 eV in r²SCAN with spin–orbit coupling.", "Within 0.3 eV of their bottom, the conduction bands have minima at Γ (one valley), at Γ (one valley, 0.08 eV higher), at Γ (one valley, 0.12 eV higher), at Γ (one valley, 0.19 eV higher) and further off at other points. Valleys with a barrier of under 15 meV between them count as one.", "The highest power factor is sought among the dopings of 10¹⁷ to 10²¹ per cm³ that give the coefficient the carriers' own sign, and leave the Fermi level within 0.5 eV of the gap. At 300, 600 and 900 K it is still rising at one of those limits."]}, "run_times": {"this_property": ["r²SCAN+SOC single point with band energies, 4 runs (22 atoms, 32 k-points): from 22 s (bands at 6 k-points) to 54 s (bands at 60 k-points) on 16 vCPUs, summing to 2.3 min.", "Gaussian-process model of a hybrid's correction to the bands, 4 runs: 1 to 3 s each on 4 vCPUs (AMD EPYC), summing to 8 s.", "HSE06+SOC single point with band energies, 7 runs (22 atoms, 3×3×3 k-mesh, bands at 6 k-points, light settings): 2.1 to 4.9 min each on 32 vCPUs (Intel Xeon), summing to 23 min.", "BoltzTraP2, band interpolation and Boltzmann transport (22 atoms, 17 bands, 99 irreducible k-points): 7 s on 4 vCPUs (AMD EPYC).", "BoltzTraP2, band interpolation and search for valleys (22 atoms, 17 bands, 99 irreducible k-points): 3 s on 4 vCPUs (AMD EPYC).", "Together these used 13 vCPU-hours."]}}